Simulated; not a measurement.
{"material": "amorphous Ge₀.₆Al₀.₄O₁.₈ on GaN", "family": "amorphous insulators on GaN and silicon carbide", "design": {"channel": "GaN", "host": "Ge", "guest": "Al", "share": 0.4, "nitrogen": 0}, "what": "one periodic stack of amorphous Ge₀.₆Al₀.₄O₁.₈ and GaN(0001), with two interfaces", "formula": "Al18Ga120Ge27H18N120O90", "method": "Quenched from the melt with the learned potential PET-MAD, and partly relaxed in r²SCAN with the channel's inner planes held. The barriers use this stack's line-up, HSE06 edges for the channel, and dielectric-dependent PBE0 edges for the vibrating glass. The channel is two mirrored halves, whose backs are capped with hydrogen and face each other across a gap.", "check_against_measurements": {"summary": "Barriers for holes were compared with 18 photoemission values from three groups, mostly of simple oxides on GaN. A change of insulator within one group's values was 0.63 eV off, against 1.03 eV for predicting no change, but among the metal oxides alone it was hardly better than predicting no change. Barriers for electrons failed the same check (1.6 eV off, no better than no change), and oxynitrides, the interface's own dipole and the other properties are unchecked.", "properties": {"barrier for holes": {"bar": "missed, with an error in a change of 0.63 eV, where 0.5 was allowed and predicting no change gives 1.03", "least_change_taken_as_resolved": "0.65 eV"}}, "failed": {"barrier for electrons": "an error in a change of 1.63 eV, against a bar of 0.50 and 1.60 for predicting no change"}}, "known_limit": "Against 12 measured cases on GaN and SiC, ten of this method's conduction edges were within about 0.8 eV, as often high as low. MgO's was about 3 eV too low, and that of an oxide of Al and Ti 1.5 eV too high. So a change in the barrier for electrons between insulators was no better than predicting none.", "caveats": ["By our own rule, a cell is partly crystallised if its cations' strongest Bragg peak is over half a perfect crystal's. Glassy ones have 0.15 to 0.4 of it, and some lie between.", "The hybrid's gaps of these glasses can miss those of real films by about 2 eV either way. Silica's is 9.9 eV against a measured 8.9 (Afanas'ev and Stesmans, 2000), and MgO's barriers on GaN are 2.3 eV for holes and 0.1 for electrons, against a measured 1.2 and 2.8 (Supardan and colleagues, 2019)."], "quench_ps": 13.8, "partly_crystallised": false, "strongest_bragg_peak_of_the_cations": 0.218, "barriers_ev": {"electrons": 1.682, "holes": 1.828}, "r2scan_gap_at_one_k_point_ev": 1.48, "largest_force_left_ev_angstrom": 0.047, "structure_from_learned_potential": {"lattice_angstrom": [[9.567, 5.524, 0.0], [-9.567, 5.524, 0.0], [0.0, 0.0, 47.714]], "sites_fractional": [["Ga", 0.0066, 0.5001, 0.5908], ["Ga", 0.1663, 0.8398, 0.5915], ["Ga", 0.0004, 0.0057, 0.5879], ["Ga", 0.175, 0.3361, 0.586], ["Ga", 0.3342, 0.667, 0.5877], ["Ga", 0.3381, 0.1716, 0.586], ["Ga", 0.505, 0.5049, 0.5861], ["Ga", 0.6701, 0.8372, 0.5867], ["Ga", 0.5036, 0.0058, 0.5872], ["Ga", 0.6732, 0.3396, 0.5856], ["Ga", 0.8371, 0.6625, 0.5894], ["Ga", 0.8328, 0.1683, 0.5863], ["N", 0.1697, 0.6742, 0.5765], ["N", 0.3353, 0.0018, 0.5752], ["N", 0.17, 0.1666, 0.5739], ["N", 0.338, 0.5054, 0.5728], ["N", 0.5009, 0.8366, 0.5752], ["N", 0.5035, 0.3382, 0.5733], ["N", 0.6766, 0.6737, 0.5741], ["N", 0.8337, 0.0015, 0.5739], ["N", 0.6683, 0.1686, 0.5732], ["N", 0.843, 0.5009, 0.5739], ["N", 0.0004, 0.8372, 0.5763], ["N", 0.0034, 0.3306, 0.5743], ["Ga", 0.1663, 0.6678, 0.5349], ["Ga", 0.3327, 0.9992, 0.5339], ["Ga", 0.1667, 0.1665, 0.5332], ["Ga", 0.3341, 0.501, 0.5328], ["Ga", 0.4997, 0.8336, 0.5337], ["Ga", 0.5003, 0.3341, 0.5329], ["Ga", 0.6691, 0.668, 0.5335], ["Ga", 0.8335, 0.0001, 0.5332], ["Ga", 0.6668, 0.1669, 0.5329], ["Ga", 0.8354, 0.5006, 0.5336], ["Ga", 0.0002, 0.8335, 0.5347], ["Ga", 0.0003, 0.3337, 0.5337], ["N", 0.0, 0.5, 0.5202], ["N", 0.1667, 0.8333, 0.5202], ["N", 0.0, 0.0, 0.5202], ["N", 0.1667, 0.3333, 0.5202], ["N", 0.3333, 0.6667, 0.5202], ["N", 0.3333, 0.1667, 0.5202], ["N", 0.5, 0.5, 0.5202], ["N", 0.6667, 0.8333, 0.5202], ["N", 0.5, 0.0, 0.5202], ["N", 0.6667, 0.3333, 0.5202], ["N", 0.8333, 0.6667, 0.5202], ["N", 0.8333, 0.1667, 0.5202], ["Ga", 0.0, 0.5, 0.4792], ["Ga", 0.1667, 0.8333, 0.4792], ["Ga", 0.0, 0.0, 0.4792], ["Ga", 0.1667, 0.3333, 0.4792], ["Ga", 0.3333, 0.6667, 0.4792], ["Ga", 0.3333, 0.1667, 0.4792], ["Ga", 0.5, 0.5, 0.4792], ["Ga", 0.6667, 0.8333, 0.4792], ["Ga", 0.5, 0.0, 0.4792], ["Ga", 0.6667, 0.3333, 0.4792], ["Ga", 0.8333, 0.6667, 0.4792], ["Ga", 0.8333, 0.1667, 0.4792], ["N", 0.1667, 0.6667, 0.4658], ["N", 0.3333, 1.0, 0.4658], ["N", 0.1667, 0.1667, 0.4658], ["N", 0.3333, 0.5, 0.4658], ["N", 0.5, 0.8333, 0.4658], ["N", 0.5, 0.3333, 0.4658], ["N", 0.6667, 0.6667, 0.4658], ["N", 0.8333, 1.0, 0.4658], ["N", 0.6667, 0.1667, 0.4658], ["N", 0.8333, 0.5, 0.4658], ["N", 0.0, 0.8333, 0.4658], ["N", 1.0, 0.3333, 0.4658], ["Ga", 0.1667, 0.6667, 0.4247], ["Ga", 0.3333, 1.0, 0.4247], ["Ga", 0.1667, 0.1667, 0.4247], ["Ga", 0.3333, 0.5, 0.4247], ["Ga", 0.5, 0.8333, 0.4247], ["Ga", 0.5, 0.3333, 0.4247], ["Ga", 0.6667, 0.6667, 0.4247], ["Ga", 0.8333, 1.0, 0.4247], ["Ga", 0.6667, 0.1667, 0.4247], ["Ga", 0.8333, 0.5, 0.4247], ["Ga", 0.0, 0.8333, 0.4247], ["Ga", 1.0, 0.3333, 0.4247], ["N", 0.0, 0.5, 0.4113], ["N", 0.1667, 0.8333, 0.4113], ["N", 0.0, 0.0, 0.4113], ["N", 0.1667, 0.3333, 0.4113], ["N", 0.3333, 0.6667, 0.4113], ["N", 0.3333, 0.1667, 0.4113], ["N", 0.5, 0.5, 0.4113], ["N", 0.6667, 0.8333, 0.4113], ["N", 0.5, 0.0, 0.4113], ["N", 0.6667, 0.3333, 0.4113], ["N", 0.8333, 0.6667, 0.4113], ["N", 0.8333, 0.1667, 0.4113], ["Ga", 0.0, 0.5, 0.3703], ["Ga", 0.1667, 0.8333, 0.3703], ["Ga", 0.0, 0.0, 0.3703], ["Ga", 0.1667, 0.3333, 0.3703], ["Ga", 0.3333, 0.6667, 0.3703], ["Ga", 0.3333, 0.1667, 0.3703], ["Ga", 0.5, 0.5, 0.3703], ["Ga", 0.6667, 0.8333, 0.3703], ["Ga", 0.5, 0.0, 0.3703], ["Ga", 0.6667, 0.3333, 0.3703], ["Ga", 0.8333, 0.6667, 0.3703], ["Ga", 0.8333, 0.1667, 0.3703], ["N", 0.1667, 0.6667, 0.3569], ["N", 0.3333, 1.0, 0.3569], ["N", 0.1667, 0.1667, 0.3569], ["N", 0.3333, 0.5, 0.3569], ["N", 0.5, 0.8333, 0.3569], ["N", 0.5, 0.3333, 0.3569], ["N", 0.6667, 0.6667, 0.3569], ["N", 0.8333, 1.0, 0.3569], ["N", 0.6667, 0.1667, 0.3569], ["N", 0.8333, 0.5, 0.3569], ["N", 0.0, 0.8333, 0.3569], ["N", 1.0, 0.3333, 0.3569], ["H", 0.3333, 1.0, 0.3355], ["H", 0.1667, 0.1667, 0.3355], ["H", 0.3333, 0.5, 0.3355], ["H", 0.5, 0.8333, 0.3355], ["H", 0.6667, 0.6667, 0.3355], ["H", 0.6667, 0.1667, 0.3355], ["H", 0.8333, 0.5, 0.3355], ["H", 0.0, 0.8333, 0.3355], ["H", 1.0, 0.3333, 0.3355], ["Ga", 0.0047, 0.4989, 0.9994], ["Ga", 0.1653, 0.8303, 0.9988], ["Ga", 0.9988, 0.9961, 0.0025], ["Ga", 0.1669, 0.3303, 0.0011], ["Ga", 0.3347, 0.6668, 0.0002], ["Ga", 0.328, 0.1651, 0.9976], ["Ga", 0.4984, 0.4953, 0.0005], ["Ga", 0.6663, 0.83, 0.0032], ["Ga", 0.5025, 0.9987, 0.0004], ["Ga", 0.6613, 0.327, 0.999], ["Ga", 0.8339, 0.665, 0.9991], ["Ga", 0.8349, 0.1689, 0.0016], ["N", 0.1681, 0.6642, 0.0138], ["N", 0.334, 0.9995, 0.0117], ["N", 0.1639, 0.1638, 0.0145], ["N", 0.3317, 0.4993, 0.0133], ["N", 0.4997, 0.8308, 0.0142], ["N", 0.4956, 0.3277, 0.0134], ["N", 0.6653, 0.6615, 0.014], ["N", 0.8328, 0.0002, 0.0139], ["N", 0.6673, 0.164, 0.0145], ["N", 0.834, 0.497, 0.0113], ["N", 0.9992, 0.8302, 0.0139], ["N", 0.0013, 0.3331, 0.0141], ["Ga", 0.1669, 0.6664, 0.0542], ["Ga", 0.3332, 0.0003, 0.0533], ["Ga", 0.1673, 0.1667, 0.0548], ["Ga", 0.3332, 0.5004, 0.0543], ["Ga", 0.4993, 0.8331, 0.0549], ["Ga", 0.4991, 0.3317, 0.0539], ["Ga", 0.6664, 0.665, 0.0547], ["Ga", 0.8337, 0.0008, 0.055], ["Ga", 0.6666, 0.1665, 0.0546], ["Ga", 0.8334, 0.4993, 0.0533], ["Ga", 0.0001, 0.8322, 0.0545], ["Ga", 0.0006, 0.334, 0.0547], ["N", 0.0, 0.5, 0.0678], ["N", 0.1667, 0.8333, 0.0678], ["N", 0.0, 0.0, 0.0678], ["N", 0.1667, 0.3333, 0.0678], ["N", 0.3333, 0.6667, 0.0678], ["N", 0.3333, 0.1667, 0.0678], ["N", 0.5, 0.5, 0.0678], ["N", 0.6667, 0.8333, 0.0678], ["N", 0.5, 0.0, 0.0678], ["N", 0.6667, 0.3333, 0.0678], ["N", 0.8333, 0.6667, 0.0678], ["N", 0.8333, 0.1667, 0.0678], ["Ga", 0.0, 0.5, 0.1089], ["Ga", 0.1667, 0.8333, 0.1089], ["Ga", 0.0, 0.0, 0.1089], ["Ga", 0.1667, 0.3333, 0.1089], ["Ga", 0.3333, 0.6667, 0.1089], ["Ga", 0.3333, 0.1667, 0.1089], ["Ga", 0.5, 0.5, 0.1089], ["Ga", 0.6667, 0.8333, 0.1089], ["Ga", 0.5, 0.0, 0.1089], ["Ga", 0.6667, 0.3333, 0.1089], ["Ga", 0.8333, 0.6667, 0.1089], ["Ga", 0.8333, 0.1667, 0.1089], ["N", 0.1667, 0.6667, 0.1223], ["N", 0.3333, 1.0, 0.1223], ["N", 0.1667, 0.1667, 0.1223], ["N", 0.3333, 0.5, 0.1223], ["N", 0.5, 0.8333, 0.1223], ["N", 0.5, 0.3333, 0.1223], ["N", 0.6667, 0.6667, 0.1223], ["N", 0.8333, 1.0, 0.1223], ["N", 0.6667, 0.1667, 0.1223], ["N", 0.8333, 0.5, 0.1223], ["N", 0.0, 0.8333, 0.1223], ["N", 1.0, 0.3333, 0.1223], ["Ga", 0.1667, 0.6667, 0.1633], ["Ga", 0.3333, 1.0, 0.1633], ["Ga", 0.1667, 0.1667, 0.1633], ["Ga", 0.3333, 0.5, 0.1633], ["Ga", 0.5, 0.8333, 0.1633], ["Ga", 0.5, 0.3333, 0.1633], ["Ga", 0.6667, 0.6667, 0.1633], ["Ga", 0.8333, 1.0, 0.1633], ["Ga", 0.6667, 0.1667, 0.1633], ["Ga", 0.8333, 0.5, 0.1633], ["Ga", 0.0, 0.8333, 0.1633], ["Ga", 1.0, 0.3333, 0.1633], ["N", 0.0, 0.5, 0.1767], ["N", 0.1667, 0.8333, 0.1767], ["N", 0.0, 0.0, 0.1767], ["N", 0.1667, 0.3333, 0.1767], ["N", 0.3333, 0.6667, 0.1767], ["N", 0.3333, 0.1667, 0.1767], ["N", 0.5, 0.5, 0.1767], ["N", 0.6667, 0.8333, 0.1767], ["N", 0.5, 0.0, 0.1767], ["N", 0.6667, 0.3333, 0.1767], ["N", 0.8333, 0.6667, 0.1767], ["N", 0.8333, 0.1667, 0.1767], ["Ga", 0.0, 0.5, 0.2177], ["Ga", 0.1667, 0.8333, 0.2177], ["Ga", 0.0, 0.0, 0.2177], ["Ga", 0.1667, 0.3333, 0.2177], ["Ga", 0.3333, 0.6667, 0.2177], ["Ga", 0.3333, 0.1667, 0.2177], ["Ga", 0.5, 0.5, 0.2177], ["Ga", 0.6667, 0.8333, 0.2177], ["Ga", 0.5, 0.0, 0.2177], ["Ga", 0.6667, 0.3333, 0.2177], ["Ga", 0.8333, 0.6667, 0.2177], ["Ga", 0.8333, 0.1667, 0.2177], ["N", 0.1667, 0.6667, 0.2311], ["N", 0.3333, 1.0, 0.2311], ["N", 0.1667, 0.1667, 0.2311], ["N", 0.3333, 0.5, 0.2311], ["N", 0.5, 0.8333, 0.2311], ["N", 0.5, 0.3333, 0.2311], ["N", 0.6667, 0.6667, 0.2311], ["N", 0.8333, 1.0, 0.2311], ["N", 0.6667, 0.1667, 0.2311], ["N", 0.8333, 0.5, 0.2311], ["N", 0.0, 0.8333, 0.2311], ["N", 1.0, 0.3333, 0.2311], ["H", 0.3333, 1.0, 0.2525], ["H", 0.1667, 0.1667, 0.2525], ["H", 0.3333, 0.5, 0.2525], ["H", 0.5, 0.8333, 0.2525], ["H", 0.6667, 0.6667, 0.2525], ["H", 0.6667, 0.1667, 0.2525], ["H", 0.8333, 0.5, 0.2525], ["H", 0.0, 0.8333, 0.2525], ["H", 1.0, 0.3333, 0.2525], ["O", 0.9466, 0.3466, 0.6963], ["O", 0.5162, 0.4028, 0.7775], ["O", 0.1271, 0.6135, 0.7254], ["O", 0.5953, 0.4177, 0.9167], ["Al", 0.7986, 0.1086, 0.8352], ["Al", 0.5773, 0.7879, 0.8261], ["Al", 0.5215, 0.8295, 0.9467], ["O", 0.8016, 0.833, 0.9119], ["Ge", 0.0476, 0.7082, 0.7089], ["Ge", 0.676, 0.1705, 0.755], ["Ge", 0.8399, 0.758, 0.7559], ["O", 0.5315, 0.2244, 0.6743], ["Ge", 0.1438, 0.2497, 0.7372], ["Ge", 0.7386, 0.3247, 0.8096], ["Al", 0.5687, 0.1972, 0.8928], ["O", 0.3016, 0.3278, 0.9145], ["O", 0.9919, 0.1262, 0.7173], ["Ge", 0.9931, 0.574, 0.8252], ["O", 0.677, 0.3506, 0.8734], ["O", 0.516, 0.6572, 0.6753], ["Ge", 0.2852, 0.3032, 0.8777], ["O", 0.6437, 0.843, 0.6272], ["O", 0.6644, 0.3328, 0.6235], ["Al", 0.1415, 0.4177, 0.7869], ["Al", 0.9741, 0.2134, 0.8903], ["Ge", 0.8705, 0.1735, 0.7059], ["O", 0.5498, 0.9904, 0.9626], ["O", 0.8142, 0.4962, 0.8231], ["O", 0.615, 0.8223, 0.864], ["O", 0.1791, 0.8472, 0.6893], ["Ge", 0.4588, 0.2864, 0.7502], ["O", 0.6252, 0.9812, 0.8253], ["O", 0.3749, 0.6897, 0.8246], ["Al", 0.198, 0.4781, 0.6424], ["O", 0.163, 0.8708, 0.8732], ["O", 0.5469, 0.3898, 0.7206], ["Ge", 0.0036, 0.3178, 0.9433], ["O", 0.4145, 0.0838, 0.9129], ["O", 0.0575, 0.4919, 0.9606], ["O", 0.2977, 0.7979, 0.7727], ["Ge", 0.9416, 0.1414, 0.6461], ["Al", 0.666, 0.1603, 0.9486], ["O", 0.8196, 0.0982, 0.872], ["O", 0.9221, 0.944, 0.7622], ["Ge", 0.8239, 0.9857, 0.7846], ["Al", 0.6395, 0.9861, 0.6478], ["O", 0.7129, 0.1407, 0.7205], ["Ge", 0.2585, 0.0275, 0.8964], ["O", 0.9476, 0.5846, 0.6829], ["O", 0.9967, 0.1526, 0.9231], ["O", 0.1376, 0.7831, 0.9627], ["O", 0.3838, 0.3691, 0.6706], ["O", 0.8489, 0.2788, 0.8271], ["Al", 0.1063, 0.1786, 0.8268], ["O", 0.5431, 0.0623, 0.8683], ["O", 0.2369, 0.5795, 0.6756], ["O", 0.6786, 0.6237, 0.8738], ["O", 0.2123, 0.4018, 0.7173], ["O", 0.1877, 0.6917, 0.9114], ["Ge", 0.5238, 0.6648, 0.6392], ["Ge", 0.4118, 0.7275, 0.6869], ["Al", 0.6245, 0.5859, 0.7833], ["O", 0.3784, 0.4585, 0.8609], ["Ge", 0.8508, 0.6293, 0.6598], ["O", 0.5079, 0.1533, 0.7519], ["O", 0.6794, 0.5355, 0.6715], ["O", 0.8407, 0.2078, 0.962], ["O", 0.3566, 0.6371, 0.6264], ["O", 0.0966, 0.7546, 0.8176], ["O", 0.2733, 0.2044, 0.7443], ["O", 0.211, 0.3611, 0.8147], ["O", 0.5578, 0.5482, 0.6228], ["O", 0.9333, 0.8143, 0.6648], ["Al", 0.5122, 0.0474, 0.8321], ["O", 0.1493, 0.0512, 0.8258], ["O", 0.3631, 0.1878, 0.6257], ["Ge", 0.538, 0.3835, 0.685], ["O", 0.0597, 0.576, 0.8589], ["O", 0.011, 0.0604, 0.6254], ["O", 0.723, 0.0563, 0.7718], ["O", 0.324, 0.1691, 0.871], ["O", 0.1817, 0.8839, 0.6289], ["Al", 0.2674, 0.7522, 0.8083], ["O", 0.3512, 0.7044, 0.9603], ["Ge", 0.1181, 0.9071, 0.6607], ["O", 0.7753, 0.3302, 0.773], ["Ge", 0.1213, 0.1225, 0.9427], ["O", 0.9589, 0.7574, 0.7309], ["O", 0.6294, 0.2801, 0.9628], ["O", 0.507, 0.621, 0.9178], ["Ge", 0.2877, 0.6784, 0.749], ["O", 0.0618, 0.4715, 0.6244], ["O", 0.6672, 0.8245, 0.9635], ["Al", 0.1806, 0.9211, 0.8345], ["O", 0.6596, 0.687, 0.7505], ["O", 0.1793, 0.0838, 0.6689], ["O", 0.2535, 0.3601, 0.6225], ["O", 0.6802, 0.1523, 0.9125], ["O", 0.2632, 0.1352, 0.9614], ["O", 0.8994, 0.6154, 0.8998], ["Ge", 0.6362, 0.737, 0.8934], ["O", 0.4434, 0.4529, 0.9645], ["Al", 0.367, 0.517, 0.8274], ["Ge", 0.469, 0.4547, 0.9295], ["O", 0.057, 0.2668, 0.7666], ["O", 0.8127, 0.6783, 0.9612], ["O", 0.7183, 0.836, 0.8029], ["O", 0.1055, 0.2277, 0.8653], ["Ge", 0.2519, 0.2406, 0.6498], ["O", 0.535, 0.6018, 0.8135], ["O", 0.1272, 0.2867, 0.9628], ["O", 0.2817, 0.5402, 0.7667], ["O", 0.5659, 0.2054, 0.8155], ["O", 0.8773, 0.6213, 0.6242], ["Ge", 0.5218, 0.1951, 0.6388], ["O", 0.8062, 0.0646, 0.673], ["O", 0.8116, 0.6469, 0.784], ["O", 0.0988, 0.5392, 0.8026], ["O", 0.412, 0.751, 0.7224], ["O", 0.58, 0.8708, 0.9125], ["O", 0.9688, 0.9768, 0.9626], ["Ge", 0.8177, 0.8246, 0.9476], ["O", 0.3392, 0.926, 0.825], ["O", 0.5289, 0.0427, 0.6274], ["O", 0.1174, 0.014, 0.9141], ["O", 0.9978, 0.3648, 0.9084], ["O", 0.0956, 0.2816, 0.6605], ["O", 0.4972, 0.8874, 0.6702], ["Al", 0.1173, 0.4705, 0.703], ["Ge", 0.0688, 0.6793, 0.8872], ["Al", 0.6444, 0.0045, 0.8875], ["O", 0.8032, 0.1344, 0.6253], ["Ge", 0.7218, 0.5082, 0.8892], ["Al", 0.18, 0.6695, 0.9473], ["O", 0.9281, 0.0963, 0.8148]]}, "structure_after_r2scan": {"lattice_angstrom": [[9.567, 5.524, 0.0], [-9.567, 5.524, 0.0], [0.0, 0.0, 47.714]], "sites_fractional": [["Ga", 0.0056, 0.4997, 0.5908], ["Ga", 0.1655, 0.8397, 0.5918], ["Ga", 0.9997, 0.0057, 0.5882], ["Ga", 0.1742, 0.336, 0.5861], ["Ga", 0.3337, 0.6669, 0.5877], ["Ga", 0.3372, 0.1716, 0.5862], ["Ga", 0.5041, 0.5045, 0.5864], ["Ga", 0.6694, 0.8368, 0.587], ["Ga", 0.5029, 0.0059, 0.5874], ["Ga", 0.6726, 0.3397, 0.586], ["Ga", 0.8368, 0.6629, 0.5895], ["Ga", 0.8321, 0.1682, 0.5863], ["N", 0.1692, 0.6741, 0.5766], ["N", 0.3346, 0.0019, 0.5754], ["N", 0.1693, 0.1667, 0.574], ["N", 0.3376, 0.5052, 0.5729], ["N", 0.5007, 0.8368, 0.5753], ["N", 0.503, 0.3382, 0.5735], ["N", 0.6755, 0.6734, 0.5743], ["N", 0.8329, 0.0012, 0.5741], ["N", 0.6677, 0.1688, 0.5734], ["N", 0.8421, 0.5009, 0.574], ["N", 0.0002, 0.8375, 0.5764], ["N", 0.0027, 0.3305, 0.5744], ["Ga", 0.1663, 0.6678, 0.5349], ["Ga", 0.3327, 0.9992, 0.5341], ["Ga", 0.1667, 0.1665, 0.5332], ["Ga", 0.334, 0.5008, 0.5328], ["Ga", 0.4997, 0.8336, 0.5337], ["Ga", 0.5004, 0.3342, 0.533], ["Ga", 0.669, 0.6679, 0.5336], ["Ga", 0.8335, 0.0, 0.5333], ["Ga", 0.6668, 0.167, 0.533], ["Ga", 0.8354, 0.5005, 0.5337], ["Ga", 0.0, 0.8336, 0.5348], ["Ga", 0.0003, 0.3336, 0.5337], ["N", 0.0, 0.5, 0.5202], ["N", 0.1667, 0.8333, 0.5202], ["N", 0.0, 0.0, 0.5202], ["N", 0.1667, 0.3333, 0.5202], ["N", 0.3333, 0.6667, 0.5202], ["N", 0.3333, 0.1667, 0.5202], ["N", 0.5, 0.5, 0.5202], ["N", 0.6667, 0.8333, 0.5202], ["N", 0.5, 0.0, 0.5202], ["N", 0.6667, 0.3333, 0.5202], ["N", 0.8333, 0.6667, 0.5202], ["N", 0.8333, 0.1667, 0.5202], ["Ga", 0.0, 0.5, 0.4792], ["Ga", 0.1667, 0.8333, 0.4792], ["Ga", 0.0, 0.0, 0.4792], ["Ga", 0.1667, 0.3333, 0.4792], ["Ga", 0.3333, 0.6667, 0.4792], ["Ga", 0.3333, 0.1667, 0.4792], ["Ga", 0.5, 0.5, 0.4792], ["Ga", 0.6667, 0.8333, 0.4792], ["Ga", 0.5, 0.0, 0.4792], ["Ga", 0.6667, 0.3333, 0.4792], ["Ga", 0.8333, 0.6667, 0.4792], ["Ga", 0.8333, 0.1667, 0.4792], ["N", 0.1667, 0.6667, 0.4658], ["N", 0.3333, 1.0, 0.4658], ["N", 0.1667, 0.1667, 0.4658], ["N", 0.3333, 0.5, 0.4658], ["N", 0.5, 0.8333, 0.4658], ["N", 0.5, 0.3333, 0.4658], ["N", 0.6667, 0.6667, 0.4658], ["N", 0.8333, 1.0, 0.4658], ["N", 0.6667, 0.1667, 0.4658], ["N", 0.8333, 0.5, 0.4658], ["N", 0.0, 0.8333, 0.4658], ["N", 1.0, 0.3333, 0.4658], ["Ga", 0.1667, 0.6667, 0.4247], ["Ga", 0.3333, 1.0, 0.4247], ["Ga", 0.1667, 0.1667, 0.4247], ["Ga", 0.3333, 0.5, 0.4247], ["Ga", 0.5, 0.8333, 0.4247], ["Ga", 0.5, 0.3333, 0.4247], ["Ga", 0.6667, 0.6667, 0.4247], ["Ga", 0.8333, 1.0, 0.4247], ["Ga", 0.6667, 0.1667, 0.4247], ["Ga", 0.8333, 0.5, 0.4247], ["Ga", 0.0, 0.8333, 0.4247], ["Ga", 1.0, 0.3333, 0.4247], ["N", 0.0, 0.5, 0.4113], ["N", 0.1667, 0.8333, 0.4113], ["N", 0.0, 0.0, 0.4113], ["N", 0.1667, 0.3333, 0.4113], ["N", 0.3333, 0.6667, 0.4113], ["N", 0.3333, 0.1667, 0.4113], ["N", 0.5, 0.5, 0.4113], ["N", 0.6667, 0.8333, 0.4113], ["N", 0.5, 0.0, 0.4113], ["N", 0.6667, 0.3333, 0.4113], ["N", 0.8333, 0.6667, 0.4113], ["N", 0.8333, 0.1667, 0.4113], ["Ga", 0.0, 0.5, 0.3703], ["Ga", 0.1667, 0.8333, 0.3703], ["Ga", 0.0, 0.0, 0.3703], ["Ga", 0.1667, 0.3333, 0.3703], ["Ga", 0.3333, 0.6667, 0.3703], ["Ga", 0.3333, 0.1667, 0.3703], ["Ga", 0.5, 0.5, 0.3703], ["Ga", 0.6667, 0.8333, 0.3703], ["Ga", 0.5, 0.0, 0.3703], ["Ga", 0.6667, 0.3333, 0.3703], ["Ga", 0.8333, 0.6667, 0.3703], ["Ga", 0.8333, 0.1667, 0.3703], ["N", 0.1667, 0.6667, 0.3569], ["N", 0.3333, 1.0, 0.3569], ["N", 0.1667, 0.1667, 0.3569], ["N", 0.3333, 0.5, 0.3569], ["N", 0.5, 0.8333, 0.3569], ["N", 0.5, 0.3333, 0.3569], ["N", 0.6667, 0.6667, 0.3569], ["N", 0.8333, 1.0, 0.3569], ["N", 0.6667, 0.1667, 0.3569], ["N", 0.8333, 0.5, 0.3569], ["N", 0.0, 0.8333, 0.3569], ["N", 1.0, 0.3333, 0.3569], ["H", 0.3333, 1.0, 0.3355], ["H", 0.1667, 0.1667, 0.3355], ["H", 0.3333, 0.5, 0.3355], ["H", 0.5, 0.8333, 0.3355], ["H", 0.6667, 0.6667, 0.3355], ["H", 0.6667, 0.1667, 0.3355], ["H", 0.8333, 0.5, 0.3355], ["H", 0.0, 0.8333, 0.3355], ["H", 1.0, 0.3333, 0.3355], ["Ga", 0.0025, 0.4988, 0.9995], ["Ga", 0.163, 0.8303, 0.999], ["Ga", 0.9969, 0.9964, 0.0024], ["Ga", 0.1651, 0.3304, 0.001], ["Ga", 0.3316, 0.6663, 0.0002], ["Ga", 0.3256, 0.1648, 0.9973], ["Ga", 0.4951, 0.4954, 0.0007], ["Ga", 0.6637, 0.8295, 0.003], ["Ga", 0.5005, 0.9981, 1.0], ["Ga", 0.6584, 0.326, 0.9986], ["Ga", 0.8323, 0.6655, 0.9993], ["Ga", 0.8327, 0.1689, 0.0015], ["N", 0.1657, 0.664, 0.014], ["N", 0.3326, 0.9996, 0.0115], ["N", 0.162, 0.164, 0.0144], ["N", 0.3287, 0.4994, 0.0137], ["N", 0.4973, 0.8302, 0.0141], ["N", 0.4936, 0.3281, 0.0131], ["N", 0.6632, 0.6614, 0.014], ["N", 0.8304, 0.9999, 0.0138], ["N", 0.6652, 0.1634, 0.0144], ["N", 0.8316, 0.4964, 0.0111], ["N", 0.9976, 0.831, 0.014], ["N", 0.9993, 0.333, 0.0141], ["Ga", 0.1666, 0.6663, 0.0543], ["Ga", 0.3332, 0.0005, 0.0532], ["Ga", 0.167, 0.1667, 0.0547], ["Ga", 0.3326, 0.5003, 0.0544], ["Ga", 0.499, 0.833, 0.0548], ["Ga", 0.4988, 0.3318, 0.0538], ["Ga", 0.6662, 0.6651, 0.0546], ["Ga", 0.8333, 0.0008, 0.0549], ["Ga", 0.6662, 0.1663, 0.0546], ["Ga", 0.8331, 0.4992, 0.0533], ["Ga", 1.0, 0.8325, 0.0545], ["Ga", 0.0003, 0.3339, 0.0546], ["N", 0.0, 0.5, 0.0678], ["N", 0.1667, 0.8333, 0.0678], ["N", 0.0, 0.0, 0.0678], ["N", 0.1667, 0.3333, 0.0678], ["N", 0.3333, 0.6667, 0.0678], ["N", 0.3333, 0.1667, 0.0678], ["N", 0.5, 0.5, 0.0678], ["N", 0.6667, 0.8333, 0.0678], ["N", 0.5, 0.0, 0.0678], ["N", 0.6667, 0.3333, 0.0678], ["N", 0.8333, 0.6667, 0.0678], ["N", 0.8333, 0.1667, 0.0678], ["Ga", 0.0, 0.5, 0.1089], ["Ga", 0.1667, 0.8333, 0.1089], ["Ga", 0.0, 0.0, 0.1089], ["Ga", 0.1667, 0.3333, 0.1089], ["Ga", 0.3333, 0.6667, 0.1089], ["Ga", 0.3333, 0.1667, 0.1089], ["Ga", 0.5, 0.5, 0.1089], ["Ga", 0.6667, 0.8333, 0.1089], ["Ga", 0.5, 0.0, 0.1089], ["Ga", 0.6667, 0.3333, 0.1089], ["Ga", 0.8333, 0.6667, 0.1089], ["Ga", 0.8333, 0.1667, 0.1089], ["N", 0.1667, 0.6667, 0.1223], ["N", 0.3333, 1.0, 0.1223], ["N", 0.1667, 0.1667, 0.1223], ["N", 0.3333, 0.5, 0.1223], ["N", 0.5, 0.8333, 0.1223], ["N", 0.5, 0.3333, 0.1223], ["N", 0.6667, 0.6667, 0.1223], ["N", 0.8333, 1.0, 0.1223], ["N", 0.6667, 0.1667, 0.1223], ["N", 0.8333, 0.5, 0.1223], ["N", 0.0, 0.8333, 0.1223], ["N", 1.0, 0.3333, 0.1223], ["Ga", 0.1667, 0.6667, 0.1633], ["Ga", 0.3333, 1.0, 0.1633], ["Ga", 0.1667, 0.1667, 0.1633], ["Ga", 0.3333, 0.5, 0.1633], ["Ga", 0.5, 0.8333, 0.1633], ["Ga", 0.5, 0.3333, 0.1633], ["Ga", 0.6667, 0.6667, 0.1633], ["Ga", 0.8333, 1.0, 0.1633], ["Ga", 0.6667, 0.1667, 0.1633], ["Ga", 0.8333, 0.5, 0.1633], ["Ga", 0.0, 0.8333, 0.1633], ["Ga", 1.0, 0.3333, 0.1633], ["N", 0.0, 0.5, 0.1767], ["N", 0.1667, 0.8333, 0.1767], ["N", 0.0, 0.0, 0.1767], ["N", 0.1667, 0.3333, 0.1767], ["N", 0.3333, 0.6667, 0.1767], ["N", 0.3333, 0.1667, 0.1767], ["N", 0.5, 0.5, 0.1767], ["N", 0.6667, 0.8333, 0.1767], ["N", 0.5, 0.0, 0.1767], ["N", 0.6667, 0.3333, 0.1767], ["N", 0.8333, 0.6667, 0.1767], ["N", 0.8333, 0.1667, 0.1767], ["Ga", 0.0, 0.5, 0.2177], ["Ga", 0.1667, 0.8333, 0.2177], ["Ga", 0.0, 0.0, 0.2177], ["Ga", 0.1667, 0.3333, 0.2177], ["Ga", 0.3333, 0.6667, 0.2177], ["Ga", 0.3333, 0.1667, 0.2177], ["Ga", 0.5, 0.5, 0.2177], ["Ga", 0.6667, 0.8333, 0.2177], ["Ga", 0.5, 0.0, 0.2177], ["Ga", 0.6667, 0.3333, 0.2177], ["Ga", 0.8333, 0.6667, 0.2177], ["Ga", 0.8333, 0.1667, 0.2177], ["N", 0.1667, 0.6667, 0.2311], ["N", 0.3333, 1.0, 0.2311], ["N", 0.1667, 0.1667, 0.2311], ["N", 0.3333, 0.5, 0.2311], ["N", 0.5, 0.8333, 0.2311], ["N", 0.5, 0.3333, 0.2311], ["N", 0.6667, 0.6667, 0.2311], ["N", 0.8333, 1.0, 0.2311], ["N", 0.6667, 0.1667, 0.2311], ["N", 0.8333, 0.5, 0.2311], ["N", 0.0, 0.8333, 0.2311], ["N", 1.0, 0.3333, 0.2311], ["H", 0.3333, 1.0, 0.2525], ["H", 0.1667, 0.1667, 0.2525], ["H", 0.3333, 0.5, 0.2525], ["H", 0.5, 0.8333, 0.2525], ["H", 0.6667, 0.6667, 0.2525], ["H", 0.6667, 0.1667, 0.2525], ["H", 0.8333, 0.5, 0.2525], ["H", 0.0, 0.8333, 0.2525], ["H", 1.0, 0.3333, 0.2525], ["O", 0.9421, 0.3468, 0.6955], ["O", 0.5114, 0.4047, 0.7775], ["O", 0.1202, 0.6131, 0.7254], ["O", 0.6098, 0.4558, 0.9222], ["Al", 0.7923, 0.1131, 0.8345], ["Al", 0.5708, 0.7918, 0.8258], ["Al", 0.5146, 0.8223, 0.946], ["O", 0.7933, 0.8299, 0.9118], ["Ge", 0.0406, 0.7087, 0.7093], ["Ge", 0.6681, 0.1721, 0.7547], ["Ge", 0.8329, 0.7598, 0.7561], ["O", 0.528, 0.2249, 0.6746], ["Ge", 0.1368, 0.2515, 0.7374], ["Ge", 0.7298, 0.3285, 0.809], ["Al", 0.5624, 0.1945, 0.8927], ["O", 0.3013, 0.3351, 0.9142], ["O", 0.9854, 0.127, 0.7175], ["Ge", 0.9847, 0.5756, 0.8253], ["O", 0.6586, 0.3563, 0.8765], ["O", 0.5106, 0.6566, 0.6757], ["Ge", 0.2802, 0.3109, 0.8775], ["O", 0.6404, 0.8417, 0.6275], ["O", 0.6615, 0.332, 0.6238], ["Al", 0.133, 0.4194, 0.787], ["Al", 0.9672, 0.2168, 0.89], ["Ge", 0.865, 0.1745, 0.7058], ["O", 0.5454, 0.9852, 0.9623], ["O", 0.8053, 0.4984, 0.8233], ["O", 0.608, 0.829, 0.8639], ["O", 0.1735, 0.8459, 0.6898], ["Ge", 0.4517, 0.2874, 0.7504], ["O", 0.6187, 0.9858, 0.8248], ["O", 0.3689, 0.6954, 0.8244], ["Al", 0.1948, 0.4783, 0.6424], ["O", 0.1575, 0.8754, 0.8728], ["O", 0.5415, 0.3888, 0.7207], ["Ge", 0.9973, 0.318, 0.9431], ["O", 0.4076, 0.0898, 0.9125], ["O", 0.0521, 0.4916, 0.9606], ["O", 0.2897, 0.7988, 0.7724], ["Ge", 0.9378, 0.1395, 0.6463], ["Al", 0.6597, 0.1552, 0.9481], ["O", 0.8141, 0.1022, 0.8712], ["O", 0.9149, 0.9459, 0.7623], ["Ge", 0.8169, 0.989, 0.7844], ["Al", 0.6364, 0.9852, 0.6479], ["O", 0.7081, 0.1449, 0.7202], ["Ge", 0.252, 0.0336, 0.8958], ["O", 0.9395, 0.5836, 0.6837], ["O", 0.9916, 0.1555, 0.9226], ["O", 0.1335, 0.7827, 0.963], ["O", 0.3775, 0.367, 0.671], ["O", 0.8391, 0.2824, 0.8268], ["Al", 0.0993, 0.1823, 0.8268], ["O", 0.5361, 0.0639, 0.8677], ["O", 0.2323, 0.5791, 0.6755], ["O", 0.6607, 0.6236, 0.8745], ["O", 0.2058, 0.4038, 0.7177], ["O", 0.1804, 0.6942, 0.9112], ["Ge", 0.5202, 0.6637, 0.6396], ["Ge", 0.4063, 0.7278, 0.6868], ["Al", 0.6174, 0.5883, 0.7831], ["O", 0.369, 0.4675, 0.8611], ["Ge", 0.845, 0.6291, 0.6601], ["O", 0.4993, 0.1533, 0.7521], ["O", 0.6736, 0.5373, 0.6721], ["O", 0.8348, 0.2072, 0.9619], ["O", 0.3535, 0.6364, 0.6266], ["O", 0.0898, 0.7562, 0.818], ["O", 0.2663, 0.2067, 0.7449], ["O", 0.2042, 0.3643, 0.8147], ["O", 0.5531, 0.5462, 0.6233], ["O", 0.929, 0.8143, 0.665], ["Al", 0.5046, 0.0506, 0.8314], ["O", 0.1403, 0.0535, 0.8255], ["O", 0.3597, 0.1872, 0.6259], ["Ge", 0.5326, 0.3834, 0.6851], ["O", 0.05, 0.5773, 0.8591], ["O", 0.0088, 0.0589, 0.6258], ["O", 0.713, 0.0571, 0.7716], ["O", 0.315, 0.1744, 0.8705], ["O", 0.1771, 0.8788, 0.6294], ["Al", 0.2598, 0.7555, 0.8082], ["O", 0.3441, 0.7026, 0.9603], ["Ge", 0.1142, 0.9055, 0.6608], ["O", 0.7677, 0.3324, 0.7725], ["Ge", 0.1139, 0.1228, 0.9428], ["O", 0.956, 0.7602, 0.7319], ["O", 0.6186, 0.2706, 0.963], ["O", 0.4919, 0.6317, 0.9187], ["Ge", 0.2807, 0.6784, 0.749], ["O", 0.0573, 0.4703, 0.6247], ["O", 0.661, 0.82, 0.9634], ["Al", 0.1731, 0.9244, 0.8342], ["O", 0.6529, 0.6898, 0.7505], ["O", 0.1776, 0.0821, 0.6691], ["O", 0.2493, 0.3595, 0.6228], ["O", 0.674, 0.1509, 0.912], ["O", 0.256, 0.1354, 0.9615], ["O", 0.8937, 0.6263, 0.8993], ["Ge", 0.6254, 0.742, 0.8937], ["O", 0.43, 0.4585, 0.9651], ["Al", 0.3598, 0.5224, 0.8272], ["Ge", 0.4624, 0.467, 0.9303], ["O", 0.0486, 0.2696, 0.7665], ["O", 0.8153, 0.6823, 0.9616], ["O", 0.714, 0.8414, 0.8034], ["O", 0.0992, 0.2329, 0.8652], ["Ge", 0.246, 0.2387, 0.6501], ["O", 0.5276, 0.6055, 0.8132], ["O", 0.1189, 0.2842, 0.9629], ["O", 0.2754, 0.5421, 0.7673], ["O", 0.5577, 0.2099, 0.8156], ["O", 0.8707, 0.6202, 0.6246], ["Ge", 0.5183, 0.1947, 0.639], ["O", 0.8017, 0.0641, 0.6731], ["O", 0.8046, 0.6501, 0.7843], ["O", 0.0912, 0.541, 0.8029], ["O", 0.4055, 0.7496, 0.7225], ["O", 0.5796, 0.8776, 0.9124], ["O", 0.9622, 0.9783, 0.9626], ["Ge", 0.8132, 0.8236, 0.9474], ["O", 0.3316, 0.9303, 0.8244], ["O", 0.5267, 0.0425, 0.6276], ["O", 0.1114, 0.0153, 0.9143], ["O", 0.9909, 0.3675, 0.9084], ["O", 0.092, 0.2781, 0.6609], ["O", 0.4944, 0.8882, 0.6705], ["Al", 0.1116, 0.4718, 0.7028], ["Ge", 0.0625, 0.6842, 0.887], ["Al", 0.6383, 0.0042, 0.8861], ["O", 0.8009, 0.1325, 0.6253], ["Ge", 0.7132, 0.5178, 0.8913], ["Al", 0.1737, 0.6692, 0.9471], ["O", 0.9221, 0.1023, 0.8142]]}, "definitions": "The barrier for holes is the channel's valence edge less the insulator's, and that for electrons is the insulator's conduction edge less the channel's. By our own rule, the glass's valence edge passes over one filled level for every 20 anions, which in oxides usually puts it 0.2 to 0.7 eV under the highest, and with nitrogen can put it further. Its conduction edge passes over up to as many empty levels that are spread over fewer than ten atoms.", "run_times": ["r²SCAN and HSE06 on the channel's crystal (4 atoms): 11 s on 16 vCPUs (Intel Xeon).", "melt, quench and vibrations of the glass with PET-MAD, 6 runs (112 atoms): 2,410 to 2,509 s each on 4 vCPUs (AMD EPYC).", "r²SCAN relaxation of the glass in the DFT code, 6 runs (112 atoms): 117 to 485 s each on 16 vCPUs (AMD EPYC, Intel Xeon).", "levels of the glass in the DFT code, once with HSE06 and twice with dielectric-dependent PBE0, 6 runs (112 atoms): 287 to 1,444 s each on 16 vCPUs (AMD EPYC, Intel Xeon).", "melt and quench of the insulator on the channel with PET-MAD, 10 runs (303 atoms): 729 to 2,668 s each on 16 vCPUs (AMD EPYC, Intel Xeon).", "r²SCAN relaxation of the stack in the DFT code, 10 runs (393 atoms): 358 to 1,176 s each on 16 vCPUs (AMD EPYC, Intel Xeon)."]}